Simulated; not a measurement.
{"fragment": "CH2CH2CHC", "formula": "C4H5", "face": "Ir(211)", "about": "Part of a network of reactions for the thermal atomic layer deposition of Ir on itself. The slab was cut from the crystal at rev-vdW-DF2's lattice (a = 3.859 Å), and is 8.5 Å thick, with its lowest 50% of atoms held. It has (111) terraces three atoms wide, between (100) steps. In rev-vdW-DF2's tests of this slab with Cl, CO and an adatom, a finer k-mesh than the energies' moved an energy of adsorption by up to 0.008 eV (0.4%), a wider cell (where the site was the same) by 0.009 eV (0.5%), and more held layers by 0.02 eV (1.2%), where the percentages are of those energies' mean size.", "method": "Plane-wave PAW DFT. rev-vdW-DF2 made the structures and vibrations, from starts that learned potentials proposed, and r²SCAN+rVV10, optB88-vdW and RPBE are single points on those structures. optB88-vdW is close kin to rev-vdW-DF2, so their agreement shows little, and RPBE has no dispersion, so it binds large fragments too weakly. A star marks what is adsorbed. Each fragment is alone in its cell on a clean face, where a film that grows is crowded and rough. Energies are electronic, with no zero-point energy unless they say so. The slab is Ir72, with its lowest 36 atoms held, in a cell of 1.09 nm² by 25 Å, with a dipole correction. Its k-mesh is 2×2 shifted for structures and 3×3 shifted for energies, which are extrapolated from a Gaussian smearing of 0.2 eV. Each energy had a search for lower electronic states. rev-vdW-DF2's also tested for a magnet, and the other methods have spin only where it found one. Free molecules and solids were relaxed in rev-vdW-DF2 too, in cells and meshes of their own, and each method has one cutoff for them and the slab. Atoms count as bonded within 1.22 times the sum of their covalent radii plus 0.1 Å, and hollows of different stacking aren't told apart. Wavenumbers are with the slab held still, so by the reduced mass the stretch of a bond to one of its atoms is too low, by up to about half where that atom is much the lighter.", "search": "The learned potential PET-MAD relaxed 112 starts, which were made by docking it at random sites. It then tried 64 changes to the lowest. Another learned potential relaxed 144 more starts. DFT relaxed 5 of the proposed structures.", "known_errors": ["Against 9 binding energies of H, O and small molecules on Ru, Rh and Ir, derived from measurements, the mean absolute error was 0.33 eV (29% of the mean size) in rev-vdW-DF2, 0.49 (43%) in r²SCAN+rVV10, 0.33 (29%) in optB88-vdW and 0.29 (25%) in RPBE. In rev-vdW-DF2, all of them were too strong. RPBE's error is mostly that of NH₃ and two alkanes, which it binds too weakly or not at all. In rev-vdW-DF2, 7 differences between them of over 0.2 eV (0.61 on average) were 25% off, and 100% had the right sign. So rev-vdW-DF2 missed our pass mark (0.2 eV and 25%, with differences under 50% off and 85% right in sign). Trends between faces are barely tested. No measured case had a halogen, a precursor or a large ligand, or was on Mo or a compound.", "A random 75 early fragments were searched again, about three times as hard and from another seed. In rev-vdW-DF2 that found a state over 0.1 eV lower (3% of a mean formation energy) in 6 of them, by at most 0.8 eV. The larger ones among them had had about 50 to 65 starts on PET-MAD, where later ones have 112."], "first_starts_that_became_something_else_on_PET-MAD": {"cyclo[CH(C)CH2CH2]*": 11, "CH2CH2CC* + H*": 1, "CH2CH2CCH*": 1}, "formation_energy_eV": {"reaction": "4 CH4(g) → CH2CH2CHC* + 5.5 H2(g)", "rev-vdW-DF2": 2.63, "r²SCAN+rVV10": 2.82, "optB88-vdW": 2.75, "RPBE": 4.16, "range": "1.53 eV, 50% of their mean size (0.19 eV without RPBE)", "signs": "agree"}, "in_rev-vdW-DF2": {"bonded": "C to 3 Ir; C to 1 Ir (×2)", "bonds_to_the_slab_Å": {"C1–Ir(s)": [2.04, 2.04, 2.05], "C2–Ir(s)": [2.23], "C7–Ir(s)": [2.08]}, "own_bonds_Å": {"C1–C2": 1.47, "C2–H3": 1.1, "C2–C4": 1.52, "C4–H5": 1.11, "C4–H6": 1.1, "C4–C7": 1.53, "C7–H8": 1.1, "C7–H9": 1.1}, "bader_charge_e": -0.41, "bader_charges_e": {"C1": -0.36, "C2": -0.07, "H3": 0.05, "C4": 0.06, "H5": 0.01, "H6": 0.01, "C7": -0.14, "H8": 0.02, "H9": 0.02}, "work_function_eV": {"clean": 5.53, "with_it": 5.01}, "d_band_centre_of_the_bonded_atoms_when_clean_eV": -2.1, "largest_move_of_a_slab_atom_Å": 0.16, "wavenumbers_cm-1": "113 132 189 342 365 423 480 522 609 666 832 859 922 1012 1065 1088 1127 1197 1241 1316 1385 1408 2859 2934 2943 2948 2982", "poses_and_their_eV_above_it_on_the_structures_mesh": [["C to 3 Ir; C to 1 Ir (×2)", 0.0], ["C to 4 Ir; C to 1 Ir (×2)", 0.18], ["C to 3 Ir; C to 1 Ir (×2)", 0.33], ["C to 2 Ir (×2); H to 1 Ir", 0.4]], "structure_Å": "C1 0.00 0.00 0.16; C2 -0.07 -0.97 1.26; H3 0.94 -1.19 1.63; C4 -1.06 -0.82 2.40; H5 -0.66 -0.07 3.11; H6 -1.10 -1.77 2.95; C7 -2.47 -0.41 1.97; H8 -2.59 0.68 1.95; H9 -3.24 -0.83 2.64; Ir(s) -1.37 0.69 -1.19; Ir(s) 0.81 -1.04 -1.41; Ir(s) 1.13 1.53 -0.59; Ir(s) -0.66 -2.75 0.04; Ir(s) -2.90 -1.14 0.06"}, "run_times": ["a search for a fragment's poses with the learned potential PET-MAD (81 atoms): 442 s on 16 vCPUs (AMD EPYC).", "relaxations with a learned potential, and not DFT (81 atoms): 31 s on one shared H100.", "rev-vdW-DF2 relaxation of a slab, 6 runs (72 to 81 atoms): 37 to 218 s each on 16 vCPUs (AMD EPYC, Intel Xeon).", "rev-vdW-DF2 single point on a slab, with a search for lower electronic states, 3 runs (72 to 81 atoms): 23 to 888 s each on 16 vCPUs (AMD EPYC, Intel Xeon).", "r²SCAN+rVV10 single point on a slab, with a search for lower electronic states, 2 runs (72 to 81 atoms): 120 to 365 s each on 16 vCPUs (AMD EPYC).", "optB88-vdW single point on a slab, with a search for lower electronic states, 2 runs (72 to 81 atoms): 48 s each on 16 vCPUs (AMD EPYC).", "RPBE single point on a slab, with a search for lower electronic states, 2 runs (72 to 81 atoms): 37 to 48 s each on 16 vCPUs (AMD EPYC).", "rev-vdW-DF2 force constants of an adsorbate by finite differences in the DFT code, 2 runs (81 atoms): 1,507 to 1,537 s each on 16 vCPUs (Intel Xeon)."]}